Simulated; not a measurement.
{"formula": "AgTcO4", "space_group": "I4_1/a", "property": "Seebeck coefficient against doping and temperature", "of": {"carriers": "electrons"}, "method": {"name": "Boltzmann equation at a constant relaxation time, on r²SCAN's bands with spin–orbit coupling", "program": "The DFT code and BoltzTraP2 26.3.1", "known_error": "In our only tests with gaps over 1 eV in r²SCAN, on three oxides and TiCoSb, whose gaps reach 2.2 eV, it fell short of all 14 measured coefficients, typically by a third."}, "notes": ["BoltzTraP2 interpolated the bands from 207 k-points that symmetry leaves distinct, and misses further points near the edges by about 1 meV.", "Each mass is that of one parabolic band with as many electrons and the same conductivity or Seebeck coefficient.", "The values without an axis are for grains of all orientations side by side.", "While one sign of carrier conducts, the coefficient depends on how the relaxation time changes with energy, and not on its length. The second set of values has scattering in proportion to the density of states, which in doped crystals missed measurements by more, nearly always falling short, and sometimes had the wrong sign.", "The highest power factor is sought among the dopings of 10¹⁷ to 10²¹ per cm³ that give the coefficient the carriers' own sign, and leave the Fermi level within 0.5 eV of the gap.", "Doping only moves the Fermi level in the static crystal's bands, which is crude at 10²¹ per cm³. Phonon drag and polarons are left out, and whether the crystal can be so doped or so heated isn't calculated.", "The remaining notes are on the crystal's structure and ground state.", "r²SCAN puts Cu's and Ag's filled d levels too high, so such a compound's gap is typically 0.8 to 1.5 eV too narrow, and can close."], "caution": "Some of these results are doubtful; see the notes after them.", "structure": {"origin_choice": 2, "cell": {"a": 5.292, "c": 11.596}, "sites": [["Ag", "4a", 0, 0.25, 0.125], ["Tc", "4b", 0, 0.25, 0.625], ["O", "16f", 0.1358, 0.0168, 0.7085]], "relaxed_in": "r²SCAN", "starting_structure": "a measured one from the Crystallography Open Database"}, "values": {"net_doping_per_cm3": [1e+18, 1e+19, 1e+20, 1e+21], "seebeck_coefficient_microvolt_per_K": {"300 K": [-586, -389, -202, -55], "600 K": [-674, -475, -280, -102], "900 K": [-719, -521, -324, -137]}, "seebeck_coefficient_with_scattering_by_density_of_states_microvolt_per_K": {"300 K": [-525, -329, -151, -38], "600 K": [-626, -428, -236, -72], "900 K": [-676, -478, -282, -99]}, "seebeck_coefficient_by_axis_microvolt_per_K": {"a": {"300 K": [-592, -394, -206, -58], "600 K": [-678, -480, -284, -105], "900 K": [-722, -525, -327, -140]}, "c": {"300 K": [-568, -371, -184, -41], "600 K": [-654, -456, -261, -86], "900 K": [-701, -503, -306, -124]}}, "conductivity_over_relaxation_time_1e18_per_ohm_m_s": {"300 K": [0.02, 0.2, 1.9, 16], "600 K": [0.018, 0.18, 1.7, 15], "900 K": [0.016, 0.16, 1.6, 14]}, "conductivity_over_relaxation_time_by_axis_1e18_per_ohm_m_s": {"a": {"300 K": [0.024, 0.24, 2.3, 20], "600 K": [0.022, 0.22, 2.1, 19], "900 K": [0.02, 0.2, 2.0, 18]}, "c": {"300 K": [0.013, 0.13, 1.2, 7.9], "600 K": [0.0097, 0.097, 0.93, 7.0], "900 K": [0.0079, 0.079, 0.77, 6.2]}}, "undoped_seebeck_coefficient_microvolt_per_K": {"900 K": -627}, "undoped_seebeck_coefficient_with_scattering_by_density_of_states_microvolt_per_K": {"900 K": -920}, "undoped_seebeck_coefficient_by_axis_microvolt_per_K": {"a": {"900 K": -586}, "c": {"900 K": -868}}, "undoped_conductivity_over_relaxation_time_1e18_per_ohm_m_s": {"900 K": 0.0006}, "undoped_conductivity_over_relaxation_time_by_axis_1e18_per_ohm_m_s": {"a": {"900 K": 0.00077}, "c": {"900 K": 0.00026}}, "undoped_carriers_of_each_sign_per_cm3": {"900 K": 3.1e+16}, "fermi_level_above_the_conduction_band_bottom_eV": {"300 K": [-0.11, -0.05, 0.02, 0.16], "600 K": [-0.28, -0.16, -0.04, 0.14], "900 K": [-0.47, -0.29, -0.11, 0.12]}, "conductivity_mass_in_electron_masses": {"300 K": [1.4, 1.4, 1.4, 1.7], "600 K": [1.6, 1.6, 1.6, 1.9], "900 K": [1.8, 1.8, 1.8, 2.0]}, "seebeck_mass_in_electron_masses": {"300 K": [2.1, 2.1, 2.1, 1.9], "600 K": [2.0, 2.0, 2.0, 1.8], "900 K": [1.9, 1.9, 1.9, 1.8]}, "highest_power_factor_over_relaxation_time_1e10_W_per_m_K2_s": {"300 K": 8.7, "600 K": 19, "900 K": 27}, "doping_at_that_power_factor_per_cm3": {"300 K": 2e+20, "600 K": 4e+20, "900 K": 7e+20}, "seebeck_coefficient_at_that_power_factor_microvolt_per_K": {"300 K": -144, "600 K": -163, "900 K": -169}, "gap_of_these_bands_eV": 1.67}, "ground_state": {"method": "r²SCAN", "program": "dft", "energy_above_hull_meV_per_atom": 0, "magnetic_order": "none"}, "notes_on_the_results": {"notes": ["The bands have a gap of 1.67 eV, against a gap of 1.73 eV without spin–orbit coupling.", "Within 0.3 eV of their bottom, the conduction bands have minima at a point near k = (0, 0, 0.55) (2 valleys). Here k is in the reciprocal axes of the conventional cell. Valleys with a barrier of under 15 meV between them count as one.", "The undoped values hang on the gap, and the coefficient above all on the assumption that electrons and holes have the same relaxation time. At 900 K they hold only for a perfect crystal, since a real one's defects can outnumber so few carriers. At 900 K the coefficient can be tens of μV/K off, since the sums count no state over 18 kT from the Fermi level. At 300 and 600 K the gap is too wide for the sums to give them."]}, "run_times": {"this_property": ["r²SCAN+SOC single point with band energies, 2 runs (12 atoms, 75 k-points): 15 s (bands at 11 k-points) and 18 s (bands at 39 k-points) on 4 vCPUs.", "r²SCAN+SOC single point with band energies (12 atoms, 75 k-points, bands at 197 k-points): 3 s on one H100 GPU.", "BoltzTraP2, band interpolation and Boltzmann transport (12 atoms, 13 bands, 207 irreducible k-points): 7 s on 4 vCPUs (Intel Xeon).", "BoltzTraP2, band interpolation and search for valleys (12 atoms, 13 bands, 207 irreducible k-points): 3 s on 4 vCPUs (Intel Xeon).", "Together these used 2.9 vCPU-minutes and 3 s of an H100."]}}